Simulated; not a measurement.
{"formula": "TiPd12Sn3", "space_group": "P4/mmm", "property": "Mössbauer parameters", "of": {"nucleus": "119Sn"}, "method": {"name": "r²SCAN", "program": "dft", "known_error": "In our tests its isomer shifts missed 27 measured ones by 0.12 mm/s on average, and its splittings were typically a quarter off, and too large for tin(II)."}, "notes": ["The parameters are for atoms at rest. Velocities are for the γ ray of 23.87 keV. The splitting has the sign of eQVzz, for the excited level's tabulated quadrupole moment Q of −132 mb (Stone, IAEA, INDC(NDS)-0833, 2021). A site's number counts its element's sites in the structure's order.", "The isomer shift is against CaSnO₃ or SnO₂, from the density at the nucleus by a straight line that is fitted to the measured shifts of 27 sites. How well it ranks similar crystals hasn't been tested.", "Spin–orbit coupling is left out, which can move the gradients at and beside Sn. In our tests it moved some heavy elements' by next to nothing, and Bi's in Bi₂Se₃ by over half."], "values": {"sites": {"Sn1": {"isomer_shift_mm_per_s": 1.7, "quadrupole_splitting_mm_per_s": -0.01, "Vzz_1e21_V_per_m2": 0.136, "asymmetry": 0, "Vzz_axis": "along c"}, "Sn2": {"isomer_shift_mm_per_s": 1.7, "quadrupole_splitting_mm_per_s": -0.04, "Vzz_1e21_V_per_m2": 0.53, "asymmetry": 0, "Vzz_axis": "along c"}}, "mean_isomer_shift_mm_per_s": 1.7}, "structure": {"cell": {"a": 3.976, "c": 15.886}, "sites": [["Ti", "1a", 0, 0, 0], ["Pd", "1c", 0.5, 0.5, 0], ["Pd", "1d", 0.5, 0.5, 0.5], ["Pd", "2h", 0.5, 0.5, 0.246], ["Pd", "4i", 0, 0.5, 0.1179], ["Pd", "4i", 0, 0.5, 0.373], ["Sn", "1b", 0, 0, 0.5], ["Sn", "2g", 0, 0, 0.2473]], "relaxed_in": "r²SCAN", "starting_structure": "a calculated one from the Alexandria database"}, "ground_state": {"method": "r²SCAN", "program": "dft", "energy_above_hull_meV_per_atom": 0, "magnetic_order": "none"}, "notes_on_the_results": {"notes": ["By Löwdin's projections, Sn1's valence shell holds 1.42 s and 2.48 p electrons, of which the p orbital along the axis of Vzz holds 0.83 electrons, and the two across it 0.83 each on average; Sn2's valence shell holds 1.43 s and 2.51 p electrons, of which the p orbital along the axis of Vzz holds 0.85 electrons, and the two across it 0.83 each on average. These counts move charge from anions to cations, so they compare only between sites with like neighbours, and to about 0.03 electron. In our tests an imbalance of under 0.2 electron followed the gradient poorly. In a few test crystals an s electron was worth about +3.6 mm/s of shift, and a p electron −0.4."]}, "run_times": {"this_property": ["r²SCAN single point with electric field gradients (16 atoms, 768 k-points): 16 s on 16 vCPUs (AMD EPYC).", "r²SCAN single point with electric field gradients (16 atoms, 392 k-points): 36 s on 4 vCPUs (AMD EPYC).", "r²SCAN single point (16 atoms, 864 k-points): 39 s on 16 vCPUs (Intel Xeon).", "Together these used 17 vCPU-minutes."]}}